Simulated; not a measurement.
{"formula": "LuPdZn", "space_group": "P-62m", "property": "electric field gradients and quadrupole couplings", "method": {"name": "r²SCAN", "program": "our DFT code", "known_error": "In our tests on 74 crystals, 83 quadrupole couplings of various elements lay typically 10% from the measured ones, and within 25% four times in five, though small ones can be far off."}, "notes": ["The gradients are for atoms at rest. Vzz is the tensor's principal value of largest size. A coupling is the size of eQVzz/h, for the isotope's tabulated quadrupole moment Q (Stone, IAEA, INDC(NDS)-0833, 2021). A site's number counts its element's sites in the structure's order.", "Spin–orbit coupling is left out, which can move the gradients at and beside Lu. In our tests it moved some heavy elements' by next to nothing, and Bi's in Bi₂Se₃ by over half.", "The remaining notes are on the crystal's structure and ground state.", "A real form can lie above another if it is made at high pressure or temperature. DFT can also misrank two forms, as r²SCAN puts rutile above anatase, and hcp Co above bcc."], "caution": "Some of these results are doubtful; see the notes after them.", "structure": {"cell": {"a": 7.153, "c": 3.768}, "sites": [["Lu", "3f", 0.4033, 0, 0], ["Pd", "1a", 0, 0, 0], ["Pd", "2d", "1/3", "2/3", 0.5], ["Zn", "3g", 0.7457, 0, 0.5]], "relaxed_in": "r²SCAN", "starting_structure": "a calculated one from the Materials Project"}, "values": {"sites": {"Lu": {"Vzz_1e21_V_per_m2": 3.05, "asymmetry": 0.37, "isotope": "175Lu", "quadrupole_coupling_size_MHz": 257, "highest_NQR_line_MHz": 54.4}, "Pd1": {"Vzz_1e21_V_per_m2": 0.57, "asymmetry": 0.0, "isotope": "105Pd", "quadrupole_coupling_size_MHz": 9.15, "highest_NQR_line_MHz": 2.74}, "Pd2": {"Vzz_1e21_V_per_m2": 9.87, "asymmetry": 0.0, "isotope": "105Pd", "quadrupole_coupling_size_MHz": 158, "highest_NQR_line_MHz": 47.3}, "Zn": {"Vzz_1e21_V_per_m2": -0.94, "asymmetry": 0.89, "Vzz_axis": "at right angles to c", "isotope": "67Zn", "quadrupole_coupling_size_MHz": 2.78, "highest_NQR_line_MHz": 0.749}}}, "ground_state": {"method": "r²SCAN", "program": "our DFT code", "energy_above_hull_meV_per_atom": 15, "magnetic_order": "none"}, "notes_on_the_results": {"notes": ["The gradient at Pd1 and Pd2 is what is left of large parts that cancel. In our repeats of gradients over 0.3 × 10²¹ V/m² that passed our other checks, our DFT code's and VASP's sizes differed by over a quarter at 3 of 36 sites of Pd and 12 of 55 of Pt.", "At Lu, Pd1 and Pd2, a coarser mesh of k-points may change the gradient by up to a quarter, or by 0.04 × 10²¹ V/m² where it is small.", "Where the asymmetry is near 1, Vzz's sign and axis say little.", "The remaining notes are on the crystal's structure and ground state.", "The crystal lies 15 meV per atom above another structure of this formula, one built by analogy with a form of TmPdZn, in space group Pnma."]}, "run_times": {"this_property": ["Our DFT code, r²SCAN single point with electric field gradients (9 atoms, 3,168 k-points): 37 s on 16 vCPUs (AMD EPYC).", "Our DFT code, r²SCAN single point with electric field gradients (9 atoms, 1,377 k-points): 57 s on 4 vCPUs (AMD EPYC).", "Together these used 14 vCPU-minutes."]}}